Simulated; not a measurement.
{"formula": "CdIn2GeAs4", "space_group": "I-42m", "property": "surface energy and band edges", "of": {"face": "(1 1 0)", "terminations": ["As, with 2 In at 0.13 Å beneath it as cut", "CdGeAs2, with As at 2.00 Å beneath it as cut"]}, "method": {"name": "r²SCAN+rVV10 on a slab, with HSE06 for the band edges that are marked so", "program": "dft", "known_error": "In our tests on ten faces, ionisation energies were on average 0.4 eV off in HSE06 and 0.8 in r²SCAN, and up to 1.1 and 1.7 too low (MgO), and seven faces' affinities 0.3 and 0.4 eV off on average, and up to 0.9 and 1.2; the surface energy is untested."}, "notes": ["The cut breaks 4.0 In–As (2.63 Å), 2.0 Cd–As (2.65 Å) and 2.0 Ge–As (2.44 Å) bonds per nm², for the two new faces together.", "The slab's two sides differ, so its energy and stress are their means, and any pair of numbers is in the order of the terminations.", "The slab is bare and stoichiometric. A learned potential (PET-OMat) chose its cut and starting positions, from which r²SCAN+rVV10 relaxed it, with its middle held. A reconstruction may have been missed."], "caution": "The crystal's structure or ground state is in some doubt; see the notes after the results.", "values": {"mean_surface_energy_J_per_m2": 0.7, "ionisation_energy_eV": [5.0, 5.14], "electron_affinity_eV": [4.85, 5.0], "ionisation_energy_hse06_eV": [5.13, 5.26], "electron_affinity_hse06_eV": [4.66, 4.8], "mean_tensile_surface_stress_averaged_over_directions_N_per_m": 0.6, "outer_atoms_move_out_from_slab_middle_A": [{"As": 0.38}, {"Cd": -0.43, "Ge": -0.49, "As": 0.26}]}, "structure": {"cell": {"a": 6.024, "c": 11.69}, "sites": [["Cd", "2a", 0, 0, 0], ["In", "4d", 0, 0.5, 0.25], ["Ge", "2b", 0, 0, 0.5], ["As", "8i", 0.235, 0.235, 0.3811]], "relaxed_in": "r²SCAN+rVV10", "starting_structure": "a calculated one from the Alexandria database", "slab": {"atoms": 40, "thickness_A": 21.3, "surface_cell": {"a": 7.23, "b": 7.23, "gamma": 107.8}}}, "ground_state": {"method": "r²SCAN+rVV10", "program": "dft", "energy_above_hull_meV_per_atom": 6, "magnetic_order": "none"}, "notes_on_the_results": {"notes": ["The remaining notes are on the crystal's structure and ground state.", "In r²SCAN+rVV10, a gap as narrow as this crystal's is often half the real one, or less."]}, "run_times": {"this_property": ["The learned potential PET-OMat, first guess at the structure, which DFT may not use (8 atoms): 8 s on 4 vCPUs (AMD EPYC).", "The learned potential PET-OMat, screening and relaxations of candidate slabs, 3 runs (at most 128 atoms): from 69 s (1 face) to 5.8 min (13 faces) on 16 vCPUs, summing to 8.2 min.", "r²SCAN+rVV10 single point, 16 runs: from 20 s (16 atoms, 96 k-points) to 4.5 min (32 atoms, 72 k-points, cell with vacuum) on 16 vCPUs (Intel Xeon), summing to 24 min.", "r²SCAN+rVV10 single point, 5 runs: from 23 s (24 atoms, 9 k-points, cell with vacuum) to 68 s (16 atoms, 105 k-points) on 4 vCPUs (Intel Xeon), summing to 3.2 min.", "r²SCAN+rVV10 single point (8 atoms, 128 k-points): 10 s on 4 vCPUs (AMD EPYC).", "r²SCAN+rVV10 single point (24 atoms, 16 k-points, cell with vacuum): 23 s on 16 vCPUs (AMD EPYC).", "r²SCAN+rVV10 relaxation in a fixed cell (24 atoms, 16 k-points, cell with vacuum, 5 steps): 3.3 min on 4 vCPUs (Intel Xeon Platinum 8375C).", "r²SCAN+rVV10 relaxation in a fixed cell, 5 runs (cell with vacuum): from 57 s (32 atoms, 16 k-points, 2 steps) to 2.9 min (48 atoms, 8 k-points, 6 steps) on 16 vCPUs (Intel Xeon), summing to 9.1 min.", "r²SCAN+rVV10 single point with band energies, 3 runs (cell with vacuum): from 36 s (32 atoms, 25 k-points, bands at 16 k-points) to 5.0 min (64 atoms, 15 k-points, bands at 14 k-points) on 16 vCPUs (Intel Xeon), summing to 7.4 min.", "r²SCAN+rVV10 single point with band energies, 2 runs (8 atoms, bands at 1 k-point): 11 s (75 k-points) and 13 s (5×5×5 k-mesh) on 4 vCPUs (Intel Xeon).", "HSE06 single point (8 atoms, 75 k-points): 18 s on 16 vCPUs (AMD EPYC).", "HSE06 single point with band energies (8 atoms, 75 k-points, bands at 3 k-points): 41 s on 16 vCPUs (Intel Xeon).", "HSE06 single point, 3 runs (cell with vacuum): from 96 s (24 atoms, 9 k-points) to 11 min (48 atoms, 6 k-points) on 16 vCPUs (Intel Xeon), summing to 15 min.", "Together these used 18 vCPU-hours.", "These runs were for 5 cuts of its faces together."]}}